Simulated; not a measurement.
{"property": "binding of a point defect to a dislocation", "host": "AlN", "host_structure": "wurtzite", "dislocation": "threading mixed (a+c) dislocation", "burgers_vector": "1/3⟨11-23⟩, 5.87 Å long", "line": "[0001]", "glide_plane": "{1-100}", "form": "a bonding that the learned potential proposed, split or spread over 8 Å", "defect": "Ge in place of Al", "series": ["Substitutes for Al, and its vacancy, at the threading mixed (a+c) dislocation in AlN, by defect", "Ge in place of Al at the dislocations of AlN, by dislocation"], "definition": "The defect's energy in the perfect crystal less that at its best place found at the core, each over the same cell without it, so that a positive value means attraction. The defect is defined by the atoms added and removed, and may take any shape. The main value has the Fermi level at the middle of each method's own gap, and on each side the charge that HSE06 makes stable there, among those found. The cores' own bands keep their filling.", "cell": "A periodic cell of 672 atoms, 10.0 Å long along the line, has two straight dislocations of opposite sign. Each lies 17 Å from the nearest other, and the cell was strained to cancel its mean stress, except along the line. One dislocation takes the defect.", "method": "Plane-wave PAW DFT in our DFT code, at 0 K, with no vibrations or spin–orbit coupling. Every run has a cutoff of 330 eV (the middle of its fade, and below the program's default for many elements) and Gaussian smearing of 0.01 eV. r²SCAN relaxed the structures, at its own lattice. The values in HSE06 and a dielectric-dependent r²SCAN hybrid (23.6% exact exchange, which is 1/ε∞ in r²SCAN) are single points on those. Each supercell's energy follows our DFT code's search for lower electronic states, magnetic ones included. The reference is a perfect supercell of 672 atoms with the same length along the line. Forces are under 0.02 eV/Å, at the k-point (¼, ¼, ¼). Charged cells have Kumagai and Oba's correction, with r²SCAN's static permittivity (a mean of 8.2), and the two cells are aligned by the potential at the atoms farthest from the cores. A charge counts only where our own test finds its carriers bound to the defect, and not spread through the cell or along a core. A carrier that only a hybrid's own relaxation would trap is missed.", "search": "At the core the learned potential PET-MAD made 65 relaxations, from unlike sites and from random leaps. At each charge of the main search another learned potential relaxed 45 starts. DFT relaxed 30 structures: the lowest of those and some sites picked for their strain or bonding, and at other charges its own lowest and some with a bond opened. The perfect crystal was searched likewise, with 12 in DFT.", "known_errors": "This kind of calculation missed its small check against measurements. In Si, r²SCAN binds neutral O 44% and neutral B 90% more strongly than measured, and neutral Au 53% more weakly, though measurements average over sites. A weaker check of sites, mostly against images of nitride alloys, passed with 9 of 10: in eight cases in GaN, AlN and diamond (four from one experiment) r²SCAN puts the solute on the observed side of the core, as its size alone would, and in GaN it picks the dislocation that gathers more Al, but not the one that gathers more Mg. Binding energies in other hosts, and the charge levels, are unchecked. In 15 repeats, a cell with 1.8 times the atoms changed r²SCAN's binding by 0.025 eV (3%) on average, and by up to 0.08 eV (20%) for a charged dopant in GaAs. In 5, a longer line changed it by 0.016 eV (1%) on average. In 29 random cases, two searches from different seeds, one twice as wide and neither with exchanges of atoms, gave main values within 0.05 eV in 25. For a vacancy and an interstitial in SiC they differed by 0.6 and 0.7 eV (19 and 66%). In 6 cases the energy at some charge differed by over 0.1 eV, so the other charges and the levels are less sure. On 67 bindings in 14 semiconductors, r²SCAN in VASP differed by 0.024 eV (2%) on average, and at most by 0.18 eV (43%), for Cu in InP. That leaves out five in which VASP ended in another spin state, and those in which it gave no value. In 58 tests of r²SCAN, PBEsol and RPBE on small cells, these settings gave forces within 0.5% of those at 600 eV with the default cores.", "doubts": ["Some of these results are doubtful; see the notes after them."], "charge": {"in_the_perfect_crystal": 1}, "binding_energy_eV": {"r²SCAN": 1.03, "HSE06": 0.52, "dielectric-dependent r²SCAN hybrid": 0.83}, "charge_levels": {"about": "Transitions between the charges that count, in eV above the perfect crystal's valence edge, so with no shallow, hydrogen-like ones. HSE06 has only the charges that r²SCAN makes stable in or near its gap, at the core or in the crystal. The core's are given only within the window in which the clean core stays neutral, as judged by the clean array's bands and by opening or forming a bond to trap two carriers, with like trials of one. Here it's narrowed by a deeper trap, which separate runs found by relaxing a guest's charged form without the guest.", "r²SCAN": {"crystal's_gap": 4.91, "in_the_perfect_crystal": {"+1/−1": 4.15}, "window": [0.9, 3.23], "at_the_core": {"+1/−1": 2.2}}, "HSE06": {"crystal's_gap": 5.59, "in_the_perfect_crystal": {"+1/−1": 4.76}, "window": [1.35, 3.78], "at_the_core": {"+1/−1": 2.79}}}, "structures_in_r²SCAN": {"about": "Of the main states. Atoms are given in Å from the guest, with z along the line, and at the core y normal to {1-100}. The crystal's nearest neighbours are 1.89 Å apart. A Löwdin charge depends on its basis, and suits only a comparison of the two places.", "clean_core": {"period_ang": 4.98, "in_4.98_ang_of_line": {"rings_of_3_4_5_or_7_atoms": {"4": 2}, "atoms_without_their_four_usual_neighbours": {"Al bonded to 3 N": 2, "N bonded to 3 Al": 2}}, "shortest_and_longest_bonds_ang": {"Al–N": [1.78, 2.21]}, "least_and_greatest_bond_angle_deg": [82, 145]}, "at_the_core": {"ang_from_the_core's_middle": 3.7, "side": "away from the extra half-plane (stretched)", "clean_site's_Voronoi_volume_percent_over_the_crystal's": 15.1, "clean_site's_neighbours": {"N": 4}, "electron's_potential_energy_at_the_clean_site_over_the_far_atoms'_eV": -0.78, "nearest_atoms": "3 N at 1.92–2.05 Å", "ang_off_its_site": 1.53, "host_atoms_that_moved_over_0.3_bonds": 4, "Lowdin_charge_e": 0.79, "moment_added_to_the_cell_muB": 0.0, "charge_correction_eV": 0.06, "atoms": ["Ge 0.00 0.00 0.00", "N -1.78 0.72 0.07", "N -0.34 -0.41 -1.90", "N 0.10 -1.96 0.62", "Al 2.29 0.90 0.10", "Al 0.02 -2.19 -1.33", "Al -1.86 0.68 -1.86", "N 2.42 0.97 1.89", "Al -1.93 2.53 0.53", "Al -3.15 -0.27 0.88"]}, "in_the_perfect_crystal": {"nearest_atoms": "4 N at 1.87–1.88 Å", "ang_off_its_site": 0.01, "host_atoms_that_moved_over_0.3_bonds": 0, "Lowdin_charge_e": 1.27, "moment_added_to_the_cell_muB": 0.0, "charge_correction_eV": 0.06, "atoms": ["Ge 0.00 0.00 0.00", "N 1.54 -0.89 -0.59", "N 0.00 1.77 -0.60", "N -1.54 -0.89 -0.60", "N 0.00 0.00 1.88", "N 0.00 0.00 -3.08", "Al 1.58 -0.91 2.50", "Al 0.00 1.82 2.50", "Al -1.58 -0.91 2.50", "Al 1.56 -0.90 -2.53", "Al 0.00 1.80 -2.53", "Al -1.56 -0.90 -2.53", "Al 3.13 0.01 0.00", "Al 1.58 2.71 0.00", "Al -1.58 2.71 0.00", "Al 1.55 -2.72 0.00", "Al -1.55 -2.72 0.00", "Al -3.13 0.01 0.00"]}}, "notes_on_the_results": {"doubts": ["Atoms over two bonds from the defect moved by up to 0.7 Å, so the core has shifted or been rebuilt, and the value holds for one defect in each 10 Å of line."]}, "run_times": ["r²SCAN relaxation of the host alone in the dipole's cell, with a search for lower electronic states, in our DFT code (672 atoms): 486 s on 16 vCPUs (AMD EPYC).", "a search of a defect's sites and shapes, with the learned potential PET-MAD, 2 runs (672 atoms): 307 to 434 s each on 16 vCPUs (AMD EPYC).", "r²SCAN relaxation of the defect in the dipole's cell, with a search for lower electronic states, in our DFT code, 30 runs (672 atoms): 23 to 69 s each on one H100.", "relaxations with a learned potential, and not DFT, 10 runs (672 atoms): 6 to 38 s each on one shared H100.", "r²SCAN relaxation of the host after the guest has left, in the dipole's cell, with a search for lower electronic states, in our DFT code, 9 runs (672 atoms): 23 to 34 s each on one H100.", "HSE06 single point of the defect in the dipole's cell, with a search for lower electronic states, in our DFT code, 3 runs (672 atoms): 38 to 50 s each on one H100.", "HSE06 single point of the host alone in the dipole's cell, with a search for lower electronic states, in our DFT code (672 atoms): 36 s on one H200.", "r²SCAN relaxation of carriers that the clean core traps, in the dipole's cell, with a search for lower electronic states, in our DFT code, 10 runs (672 atoms): 602 to 3,922 s each on 16 vCPUs (AMD EPYC, Intel Xeon).", "HSE06 single point of carriers that the clean core traps, in the dipole's cell, with a search for lower electronic states, in our DFT code, 2 runs (672 atoms): 37 to 50 s each on one H200.", "r²SCAN relaxation of the host after the guest has left, in the dipole's cell, with a search for lower electronic states, in our DFT code (672 atoms): 1,086 s on 16 vCPUs (Intel Xeon).", "HSE06 single point of carriers that the clean core traps, in the dipole's cell, with a search for lower electronic states, in our DFT code, 4 runs (672 atoms): 1,436 to 2,015 s each on 32 vCPUs (Intel Xeon).", "dielectric-dependent r²SCAN hybrid single point of the defect in the dipole's cell, with a search for lower electronic states, in our DFT code (672 atoms): 58 s on one H100.", "dielectric-dependent r²SCAN hybrid single point of the host alone in the dipole's cell, with a search for lower electronic states, in our DFT code (672 atoms): 53 s on one H200.", "r²SCAN relaxation of the host alone in the perfect supercell, with a search for lower electronic states, in our DFT code (672 atoms): 371 s on 16 vCPUs (AMD EPYC).", "r²SCAN relaxation of the defect in the perfect supercell, with a search for lower electronic states, in our DFT code, 12 runs (672 atoms): 23 to 68 s each on one H100.", "HSE06 single point of the defect in the perfect supercell, with a search for lower electronic states, in our DFT code, 3 runs (672 atoms): 40 to 43 s each on one H100.", "HSE06 single point of the host alone in the perfect supercell, with a search for lower electronic states, in our DFT code (672 atoms): 45 s on one H200.", "dielectric-dependent r²SCAN hybrid single point of the defect in the perfect supercell, with a search for lower electronic states, in our DFT code (672 atoms): 53 s on one H100.", "dielectric-dependent r²SCAN hybrid single point of the host alone in the perfect supercell, with a search for lower electronic states, in our DFT code (672 atoms): 54 s on one H200."]}